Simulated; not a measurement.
{"formula": "Ni3Mn2W(PO4)6", "space_group": "P1", "property": "band gap", "method": {"name": "HSE06, without phonons or spin–orbit coupling, but for the values that name the coupling", "program": "dft", "known_error": "In our tests on 44 magnetic insulators of 3d metals, HSE06 missed the measured gap, mostly an edge of absorption, by 0.7 eV on average, and was usually too wide."}, "notes": ["The least direct gap is taken within one spin.", "HSE06's band edges were sought on its k-mesh, at points where the ground state's bands lie at or near their edges, and where its own levels pointed to a narrower gap. So a place that symmetry doesn't fix is usually taken from those bands, and is only rough.", "HSE06 can hold up moments and open a false gap in a compound that is really a metal, as many with one d electron or a mixed valence are.", "That is with the moments along c, and is only an estimate, since a magnet's band edges may be other states in the two methods.", "Coordinates of k are in the reciprocal axes of the conventional cell.", "The remaining notes are on the crystal's structure and ground state.", "r²SCAN+U can choose the wrong magnetic order, or give one to a crystal that really has none.", "With a U, an order of the d orbitals can distort a crystal far more than it really does."], "caution": "The crystal's structure or ground state is in some doubt; see the notes after the results.", "structure": {"cell": {"a": 8.4, "b": 8.438, "c": 8.56, "alpha": 118.81, "beta": 91.17, "gamma": 118.85}, "sites": [["Ni", "1a", 0, 0, 0], ["Ni", "1a", 0.2219, 0.5798, 0.7877], ["Ni", "1a", 0.7209, 0.5786, 0.2893], ["Mn", "1a", 0.3571, 0.3052, 0.6644], ["Mn", "1a", 0.8566, 0.2879, 0.1409], ["W", "1a", 0.5055, 0.0022, 0.4991], ["P", "1a", 0.1081, 0.7882, 0.603], ["P", "1a", 0.3103, 0.4933, 0.1032], ["P", "1a", 0.41, 0.0798, 0.1753], ["P", "1a", 0.6184, 0.781, 0.6887], ["P", "1a", 0.8272, 0.4941, 0.8946], ["P", "1a", 0.9115, 0.0811, 0.387], ["O", "1a", 0.0701, 0.9277, 0.7645], ["O", "1a", 0.1026, 0.2571, 0.5456], ["O", "1a", 0.1123, 0.3433, 0.1059], ["O", "1a", 0.1743, 0.661, 0.627], ["O", "1a", 0.2533, 0.1137, 0.1603], ["O", "1a", 0.2738, 0.9592, 0.5673], ["O", "1a", 0.2966, 0.4645, 0.9121], ["O", "1a", 0.3706, 0.7332, 0.2645], ["O", "1a", 0.3732, 0.864, 0.0302], ["O", "1a", 0.4472, 0.1202, 0.3814], ["O", "1a", 0.455, 0.6113, 0.7099], ["O", "1a", 0.4635, 0.4676, 0.1523], ["O", "1a", 0.5361, 0.8823, 0.6209], ["O", "1a", 0.6129, 0.2586, 0.1971], ["O", "1a", 0.6181, 0.2934, 0.7326], ["O", "1a", 0.6846, 0.6708, 0.5378], ["O", "1a", 0.7436, 0.0933, 0.467], ["O", "1a", 0.7713, 0.9815, 0.8783], ["O", "1a", 0.8135, 0.4557, 0.0566], ["O", "1a", 0.8386, 0.6952, 0.9426], ["O", "1a", 0.8636, 0.8584, 0.3135], ["O", "1a", 0.8959, 0.1216, 0.2312], ["O", "1a", 0.9512, 0.6135, 0.4076], ["O", "1a", 0.9729, 0.4585, 0.8175]], "relaxed_in": "r²SCAN+U (U = 2.4 eV on Ni, 1.7 eV on Mn and 3 eV on W)", "starting_structure": "a calculated one from the Materials Project"}, "values": {"band_gap_eV": 0.57, "gap_type": "indirect", "valence_top_at": "near k = (0.33, 0.11, −0.67)", "conduction_bottom_at": "near k = (0.32, −0.24, 0.37)", "least_direct_gap_eV": 0.6, "least_direct_gap_at": "near k = (0.29, −0.09, 0.37)", "band_gap_with_spin_orbit_eV": 0.57, "sizes_of_the_largest_moments_within_atomic_spheres_μB": {"Mn": 4.24, "Ni": 1.74, "O": 0.16}}, "ground_state": {"method": "r²SCAN+U", "program": "dft", "energy_above_hull_meV_per_atom": 110, "band_gap_eV": 0.12, "band_gap_with_spin_orbit_eV": 0.12, "magnetic_order": "ferromagnetic"}, "notes_on_the_results": {"notes": ["Both edges belong to the majority spin.", "Spin–orbit coupling doesn't change the gap in r²SCAN+U on this structure, and so is taken not to change HSE06's.", "The coupling changes the ground state's gap by at most a third, and on average narrows its direct gaps by under a third of the least one, so the bands are taken not to be inverted by it.", "The remaining notes are on the crystal's structure and ground state.", "The crystal's relaxation began in space group R3 with 36 atoms in the primitive cell, and didn't keep that symmetry.", "The ground state's band edges weren't searched for again with spin–orbit coupling, so its gap with that may be too wide."]}, "run_times": {"this_property": ["HSE06 single point with band energies, 5 runs (36 atoms, 3×3×3 k-mesh, spin-polarised): from 2.7 min (bands at 11 k-points) to 3.2 min (bands at 15 k-points) on 32 vCPUs (AMD EPYC), summing to 15 min.", "PBEsol+U single point, 2 runs (36 atoms, 8 k-points, spin-polarised): 27 to 34 s each on 4 vCPUs (AMD EPYC).", "PBEsol+U search for the lowest filling of the orbitals (36 atoms, 8 k-points, spin-polarised, light settings): 4.4 min on 4 vCPUs (AMD EPYC).", "Together these used 8.3 vCPU-hours."]}}